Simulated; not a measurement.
{"material": "amorphous Al₆₆Si₃₄ oxynitride with 42% N", "family": "silicate glasses and oxynitrides", "design": {"base": "Al", "second": "Si", "second_percent": 34, "third": null, "third_percent": 0, "fourth": null, "fourth_percent": 0, "nitrogen": 42}, "nominal_atomic_percent": {"Al": 27.73, "N": 24.35, "O": 33.63, "Si": 14.28}, "method": "One cell of this glass, which learned potentials quenched from the melt and DFT then relaxed. One cell's values scatter about the glass's. Springs kept the hot anions from pairing. So fast a quench leaves more disorder than a real glass has, and the composition may really crystallise or unmix. VASP then calculated the cells in r²SCAN+rVV10 at one k-point, without spin. A cell counts as relaxed if no force is over 0.15 eV/Å. A learned potential proposes how the ions follow a strain or a field, and directions in which it slides are pinned. That can leave one cell's modulus a fifth too high. The moduli are Voigt's averages, an upper bound. Neighbours are counted within 1.32 times the cation's usual distance to its three nearest anions, and their means are over the cations. The mean bond length averages each kind of bond's median. The formation energy is from the elements' crystals and molecules, whose runs had their own cutoff and k-meshes, with no correction. The electrons' responses are plain r²SCAN's. The spectrum is of independent electrons on a finer mesh, with the empty bands raised by HSE06's shift. Tauc's line is fitted where α is 30,000 to 200,000 per cm, and no gap is given where it ends well below the cells' lowest transitions. The index is at 633 nm, from ε∞ in a finite field, with that spectrum's dispersion.", "check_against_measurements": {"summary": "Against measurements on dense films and bulk glasses of oxides and oxynitrides, this method's mean error, and its root-mean-square error in a change, were: density 1% low and 5% (45 cases); Young's modulus 18% low and 21% (29 cases); index 1% high and 3% (34 cases); dielectric constant κ 3% low and 37% (76 cases); Tauc gap 13% low and 23% (31 cases, and 1 with no value). Over amorphous materials of all sorts, they were 1% high and 2% for 50 bond lengths, and 1% high and 13% for 53 coordination numbers. No formation energy or thermal conductivity was compared.", "properties": {"density": {"bar": "met", "least_change_taken_as_resolved": "12%"}, "Young's modulus": {"bar": "missed, with an error in a change of 21% (23% among films), against a bar of 11% and 64% for predicting no change", "least_change_taken_as_resolved": "26%"}, "refractive index": {"bar": "missed, with an error in a change of 4.1% among films, against a bar of 3.5% and 19% for predicting no change", "least_change_taken_as_resolved": "7%"}, "dielectric constant κ": {"bar": "missed, with an error in a change of 37% (45% among films), against a bar of 15% and 90% for predicting no change", "least_change_taken_as_resolved": "57%"}, "Tauc gap": {"bar": "missed, with an error in a change of 23%, against a bar of 9% and 39% for predicting no change", "least_change_taken_as_resolved": "26%"}, "mean bond length": {"bar": "missed, with an error in a change of 2.7% among films, against a bar of 2% and 22% for predicting no change", "least_change_taken_as_resolved": "4%"}, "mean coordination number": {"bar": "missed, with an error in a change of 13% (15% among films), against a bar of 10% and 69% for predicting no change", "least_change_taken_as_resolved": "17%"}}}, "atoms_in_the_cell": {"Al": 27, "N": 25, "O": 33, "Si": 15}, "density_g_per_cm3": 3.101, "youngs_modulus_gpa": 197.755, "mean_coordination": 4.357, "mean_bond_length_angstrom": 1.806, "formation_energy_ev_per_atom": -2.238, "bulk_modulus_gpa": 140.195, "shear_modulus_gpa": 78.17, "failures": [], "structure_from_the_learned_potential": {"cubic_cell_side_angstrom": 10.282, "positions_angstrom": {"Al": [[5.91, 3.328, 3.889], [0.47, 0.427, 6.435], [0.173, 7.657, 5.801], [2.78, 8.335, 6.098], [6.16, 3.19, 1.028], [2.347, 2.648, 5.069], [6.826, 8.857, 2.34], [6.462, 7.468, 9.922], [2.919, 2.788, 0.216], [4.998, 1.649, 9.182], [1.496, 6.374, 10.248], [7.741, 1.515, 2.699], [5.613, 3.08, 6.881], [2.445, 1.65, 8.027], [10.237, 0.625, 9.628], [7.955, 2.872, 9.177], [2.505, 9.781, 1.254], [8.716, 5.407, 9.819], [7.092, 0.017, 9.951], [0.703, 1.771, 2.111], [7.73, 7.691, 6.072], [9.614, 9.325, 1.367], [7.926, 2.038, 5.911], [3.092, 4.501, 7.774], [9.42, 3.624, 3.846], [4.569, 0.844, 5.918], [1.487, 5.271, 5.211]], "N": [[2.998, 8.758, 10.091], [1.029, 3.665, 4.167], [4.205, 2.057, 7.384], [4.626, 3.5, 10.205], [4.666, 6.86, 2.849], [1.295, 9.323, 5.499], [5.153, 4.828, 7.786], [8.143, 7.036, 9.464], [8.84, 9.673, 9.694], [5.575, 6.079, 0.367], [3.705, 3.203, 3.633], [9.288, 4.366, 8.317], [1.795, 3.219, 1.559], [3.488, 0.751, 4.453], [6.047, 6.991, 5.493], [5.842, 1.905, 2.598], [7.256, 7.047, 2.445], [6.786, 1.777, 10.197], [0.559, 7.801, 9.422], [5.295, 7.751, 8.506], [1.128, 0.15, 8.287], [0.72, 0.243, 0.976], [1.928, 3.36, 8.818], [2.351, 8.774, 2.802], [3.158, 5.912, 9.144]], "O": [[10.136, 5.723, 5.997], [1.772, 6.883, 5.89], [5.81, 0.076, 8.657], [0.23, 5.055, 0.008], [2.341, 5.684, 3.599], [7.233, 2.684, 7.548], [7.665, 5.77, 6.78], [6.065, 1.721, 5.583], [5.925, 9.121, 3.797], [9.74, 2.338, 9.601], [7.041, 9.088, 6.849], [2.633, 4.266, 6.129], [1.066, 0.877, 3.586], [2.379, 6.499, 1.392], [9.007, 3.55, 5.753], [5.865, 4.247, 5.469], [9.325, 2.376, 2.378], [9.331, 8.059, 7.176], [6.359, 8.984, 0.63], [4.388, 9.525, 6.623], [6.151, 4.466, 2.459], [2.68, 8.156, 7.827], [7.611, 4.161, 0.114], [7.729, 2.676, 4.095], [3.682, 7.923, 4.737], [8.16, 10.093, 2.266], [8.93, 7.611, 4.672], [1.633, 1.764, 6.41], [3.434, 0.932, 1.761], [3.287, 1.264, 9.622], [9.115, 0.832, 6.162], [9.752, 7.775, 2.164], [9.165, 5.29, 3.294]], "Si": [[2.067, 9.953, 4.04], [3.716, 7.6, 9.055], [2.262, 4.031, 2.974], [2.935, 7.119, 2.778], [1.719, 8.964, 8.954], [4.165, 1.586, 3.037], [8.801, 6.838, 3.11], [6.008, 5.603, 6.416], [9.248, 8.141, 8.881], [5.909, 6.057, 2.043], [5.642, 9.116, 7.59], [0.336, 3.746, 9.205], [9.038, 4.815, 6.73], [4.757, 5.094, 9.563], [5.188, 7.736, 4.248]]}}, "structure_relaxed_by_dft": {"cubic_cell_side_angstrom": 10.278, "positions_angstrom": {"Al": [[5.899, 3.344, 3.871], [0.469, 0.424, 6.438], [0.183, 7.643, 5.799], [2.78, 8.319, 6.102], [6.164, 3.196, 1.014], [2.373, 2.637, 5.068], [6.82, 8.861, 2.346], [6.465, 7.468, 9.918], [2.914, 2.801, 0.208], [4.994, 1.643, 9.172], [1.502, 6.375, 10.242], [7.74, 1.517, 2.717], [5.604, 3.075, 6.874], [2.443, 1.659, 8.021], [10.231, 0.628, 9.621], [7.951, 2.872, 9.17], [2.499, 9.78, 1.266], [8.717, 5.403, 9.82], [7.085, 0.021, 9.94], [0.693, 1.766, 2.11], [7.74, 7.673, 6.079], [9.609, 9.331, 1.373], [7.914, 2.037, 5.905], [3.087, 4.536, 7.763], [9.417, 3.619, 3.85], [4.573, 0.838, 5.919], [1.484, 5.256, 5.209]], "N": [[3.005, 8.774, 10.093], [1.031, 3.65, 4.172], [4.203, 2.037, 7.377], [4.623, 3.503, 10.196], [4.658, 6.846, 2.853], [1.291, 9.31, 5.503], [5.133, 4.829, 7.774], [8.143, 7.032, 9.458], [8.836, 9.672, 9.693], [5.572, 6.083, 0.364], [3.707, 3.214, 3.609], [9.299, 4.367, 8.315], [1.78, 3.215, 1.55], [3.463, 0.781, 4.465], [6.047, 6.986, 5.497], [5.845, 1.904, 2.593], [7.247, 7.047, 2.46], [6.768, 1.78, 10.176], [0.568, 7.803, 9.424], [5.297, 7.745, 8.504], [1.129, 0.154, 8.281], [0.722, 0.243, 0.968], [1.935, 3.375, 8.805], [2.338, 8.773, 2.812], [3.157, 5.92, 9.139]], "O": [[10.132, 5.712, 5.986], [1.781, 6.86, 5.912], [5.803, 0.069, 8.646], [0.232, 5.062, 0.013], [2.308, 5.686, 3.589], [7.233, 2.713, 7.54], [7.665, 5.753, 6.772], [6.072, 1.705, 5.592], [5.902, 9.121, 3.791], [9.737, 2.337, 9.594], [7.052, 9.071, 6.852], [2.651, 4.257, 6.12], [1.042, 0.867, 3.581], [2.397, 6.513, 1.381], [9.014, 3.533, 5.75], [5.857, 4.237, 5.458], [9.317, 2.375, 2.382], [9.34, 8.042, 7.177], [6.364, 8.982, 0.632], [4.394, 9.505, 6.599], [6.154, 4.466, 2.442], [2.69, 8.168, 7.831], [7.607, 4.161, 0.111], [7.719, 2.68, 4.098], [3.668, 7.902, 4.732], [8.158, 10.096, 2.275], [8.934, 7.6, 4.671], [1.623, 1.77, 6.406], [3.436, 0.919, 1.773], [3.276, 1.276, 9.619], [9.106, 0.828, 6.174], [9.747, 7.776, 2.157], [9.165, 5.286, 3.292]], "Si": [[2.051, 9.953, 4.046], [3.723, 7.608, 9.065], [2.244, 4.021, 2.97], [2.93, 7.12, 2.787], [1.724, 8.97, 8.958], [4.17, 1.591, 3.035], [8.8, 6.837, 3.109], [6.003, 5.593, 6.41], [9.253, 8.138, 8.884], [5.906, 6.06, 2.041], [5.644, 9.104, 7.58], [0.345, 3.747, 9.209], [9.04, 4.801, 6.727], [4.755, 5.095, 9.561], [5.182, 7.724, 4.25]]}}, "run_times": ["melt and quench on the learned potential PET-MAD-S 1.6 (with VASP's single points, to correct its pressure), 6 runs (100 atoms): 5,407 to 8,037 s each on 4 vCPUs (AMD EPYC).", "r²SCAN+rVV10 relaxation in VASP, 6 runs (100 atoms): 181 to 380 s each on 16 vCPUs (AMD EPYC, Intel Xeon).", "r²SCAN response to a field in VASP, 4 runs (100 atoms): 422 to 983 s each on 16 vCPUs (AMD EPYC, Intel Xeon).", "r²SCAN+rVV10 force constants in VASP, 4 runs (100 atoms): 369 to 689 s each on 16 vCPUs (AMD EPYC, Intel Xeon).", "r²SCAN+rVV10 elastic constants in VASP, 6 runs (100 atoms): 587 to 1,002 s each on 16 vCPUs (AMD EPYC, Intel Xeon).", "HSE06 levels in VASP, 4 runs (100 atoms): 99 to 146 s each on 16 vCPUs (AMD EPYC, Intel Xeon).", "r²SCAN optical spectrum in VASP, 4 runs (100 atoms): 317 to 472 s each on 16 vCPUs (AMD EPYC, Intel Xeon)."]}